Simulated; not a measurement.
{"formula": "Ba3GeS5", "space_group": "I4/mcm", "property": "lattice thermal conductivity", "of": {"temperature_K": 600}, "method": {"name": "the phonons' Boltzmann equation with three-phonon, four-phonon and isotope scattering, and wave-like tunnelling between branches, on forces from r²SCAN+rVV10", "program": "The DFT code, phono3py 4.13 and FourPhonon 1.3, with our own scripts for the force constants", "known_error": "In our tests near 300 K, some in PBEsol, crystals that were too anharmonic for this method or had imaginary modes came out at 0.3 to 4 times the measured value."}, "notes": ["The crystal is taken as perfectly ordered, and any mixing of its elements on one kind of site, as in a solid solution, would usually lower the conductivity, and greatly if their masses differ widely.", "An element's sites are numbered in the order in which the structure lists them.", "Wavevectors q are in the reciprocal axes of the conventional cell.", "The remaining notes are on the crystal's structure and ground state.", "The gap in r²SCAN+rVV10 is typically 20 to 30% too narrow, by our tests."], "caution": "Some of these results are doubtful; see the notes after them.", "values": {"conductivity_W_per_m_K": null}, "structure": {"cell": {"a": 8.416, "c": 13.759}, "sites": [["Ba", "4a", 0, 0, 0.25], ["Ba", "8h", 0.1638, 0.6638, 0], ["Ge", "4b", 0, 0.5, 0.25], ["S", "4c", 0, 0, 0], ["S", "16l", 0.1453, 0.6453, 0.3482]], "relaxed_in": "r²SCAN+rVV10", "starting_structure": "a calculated one from the Alexandria database"}, "ground_state": {"method": "r²SCAN+rVV10", "program": "dft", "energy_above_hull_meV_per_atom": 18, "magnetic_order": "none"}, "notes_on_the_results": {"notes": ["The conductivity isn't settled, since at 600 K the calculated widths of its phonons are on average 13.7% of their frequencies, and we trust this perturbation theory only up to 8%. Without four-phonon scattering, whose calculated rates are unsure once they are so high, the mean width would be 7.4%. The fitted force constants give no imaginary phonon.", "The solution itself came to 0.49 W/(m K), as a mean over directions. That and the figures below may be far off, and count as no values. In our tests, crystals that were too anharmonic mostly came out at 0.4 to 0.9 times their measured conductivities, but CuI at 4 times. The force constants were fitted to the forces in 66 randomly displaced supercells, with Born charges found by perturbation theory with r²SCAN.", "By direction, the solution came to 0.47 W/(m K) in the plane of a and b, and 0.54 along c.", "The heat capacity is 1.50 MJ/(m³ K). In displacements as large as classical thermal motion's, the cubic forces are 28% of the harmonic ones. The strongest bonds set that figure, which says little of a loosely held atom. Over all the modes, most of which carry little heat, the phonons' widths are on average 13.7% of their frequencies, and would be 7.4% without four-phonon scattering. Four-phonon collisions make 29% of the scattering of those that carry the heat.", "Half of the heat is carried by phonons below 35 cm⁻¹, and nine tenths below 144, in a spectrum that reaches 447 and whose widest gap runs from 237 to 399. Half is carried by free paths of over 4.4 nm, in modes that hold 0.73% of the heat capacity. Half is carried by phonons that are faster than 2.1 km/s, and half by those that live longer than 1.9 ps. These medians follow whichever modes still carry the heat, so more scattering can raise them.", "By frequency, in steps of 25 cm⁻¹ from zero, the shares of the heat are 31, 37, 8, 7, 6, 3, 2, 2 and 2%, with 4% above 225. By branch, counted from the lowest at each wavevector, the first 6 carry 28, 21, 18, 2, 1 and 1%, and the other 48 together 29%.", "These are the 8 modes with the largest shares of the heat on this mesh of 490 wavevectors, each with its number of equivalent wavevectors, its frequency, speed and lifetime, and their joint share: branch 1 at q = (1/7, 0, 0), ×4, 14 cm⁻¹, 2.4 km/s, 13 ps, 4.2%; branch 3 at q = (1/7, 0, 0), ×4, 22 cm⁻¹, 3.8 km/s, 5.1 ps, 4.0%; branch 3 at q = (1/7, 0, 1/5), ×8, 33 cm⁻¹, 4.2 km/s, 2.3 ps, 3.6%; branch 2 at q = (1/7, 0, 1/5), ×8, 20 cm⁻¹, 2.6 km/s, 5.8 ps, 3.4%; branch 3 at q = (0, 0, 1/5), ×2, 20 cm⁻¹, 4.0 km/s, 9.2 ps, 3.3%; branch 2 at q = (1/7, 0, 0), ×4, 16 cm⁻¹, 2.8 km/s, 5.9 ps, 2.5%; branch 3 at q = (1/7, 1/7, 0), ×4, 32 cm⁻¹, 3.8 km/s, 3.6 ps, 2.4%; branch 1 at q = (1/7, 0, 1/5), ×8, 15 cm⁻¹, 1.9 km/s, 7.0 ps, 2.4%. The modes nearest Γ also stand for the longer waves that the mesh misses, so their shares, and those of the lowest frequencies, depend on the mesh. The four-phonon rates are sampled at random, so the lifetime and share of a mode that is scattered mostly that way can be far off.", "It would be 28% higher without four-phonon scattering, the same with one isotope of each element, and the same by relaxation times. Tunnelling between modes gives 50% of it, or 0.24 W/(m K), which is left out of the shares of the heat above. Our own correction for the longest sound waves, which phono3py's mesh samples poorly, gives 7% of the conductivity. In grains of 100 nm, whose walls scatter every phonon, it is 0.47 W/(m K), or 96% as much. That includes 0.24 W/(m K) of tunnelling, which was calculated again with the walls' scattering added to the modes' widths. Of the heat in those grains, tunnelling aside, half is carried below 38 cm⁻¹ and nine tenths below 152, and the lowest three branches carry 64%. With tunnelling, the conductivity within such a grain is 0.45 W/(m K) along a, 0.45 along b and 0.52 along c. Tunnelling isn't calculated again for the mean values without four-phonon scattering and with one isotope of each element, but is held at 0.24 W/(m K).", "By the fitted force constants, the lowest optical mode at Γ is 50 cm⁻¹, moving the atoms mostly along c, with 94% of its kinetic energy on Ba (81% on Ba1 and 13% on Ba2); and the lowest mode of the waves that double the cell, at the zone-boundary point q = (0, 0, 1), is 33 cm⁻¹, with 81% of its kinetic energy on S (52% on S2 and 29% on S1) and 19% on Ba (19% on Ba1). Under 40 cm⁻¹ the fit can be off by tens of cm⁻¹, and can hide a weak instability. A mode can be low because its atoms are heavy, so these shares needn't show which atom is held most loosely.", "At 600 K its phonons are strongly damped. Heat then also shifts their frequencies, which is left out, and can change the value by a third or more.", "A separate calculation of its harmonic spectrum, by frozen waves, found no imaginary mode at its own wavevectors.", "The remaining notes are on the crystal's structure and ground state.", "The crystal lies 18 meV per atom above another structure of this formula, a measured one (COD 1562237) in space group Pnma."]}, "run_times": {"this_property": ["Drawing of randomly displaced supercells: 2 s on 4 vCPUs (AMD EPYC).", "r²SCAN+rVV10 single point, 70 runs: from 6 s (54 atoms, 4 k-points) to 41 s (90 atoms, 12 k-points) on 16 vCPUs, summing to 21 min.", "r²SCAN DFPT permittivity and Born charges with their ground state (18 atoms, 32 k-points, further k-points of its own for the field's response): 42 s on 16 vCPUs (Intel Xeon).", "phono3py and FourPhonon, phonon Boltzmann transport with three-phonon scattering and randomly sampled four-phonon processes, after a fit of force constants to given forces (18 atoms, 490 three-phonon q-points): 3.6 min on 16 vCPUs (AMD EPYC).", "Together these used 6.8 vCPU-hours."]}}